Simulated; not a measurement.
{"property": "binding energies and charge levels of a defect pair", "host": "4H-SiC", "formula": "SiC", "space_group": "P6_3mc", "defect": "Ti on a site of Si next to an interstitial H", "symbol": "Ti_Si–H_i", "method": "The defects' values and the gaps are calculated by DFT, and not measured. The main ones are the hybrid HSE06's, with r²SCAN's beside them where those were obtained. The program is the DFT code, a plane-wave PAW code, at 420 eV, with one mean-value k-point in each supercell. In every functional the cell is held at r²SCAN's lattice, and the host's sites and the distances between them are r²SCAN's. At each charge r²SCAN relaxed many starts in the small cell (sites, bonds made or broken, spins and random moves), and the best of those in the main cell. HSE06 then relaxed the best few at the charges that might be stable, with further starts where a carrier might settle on one atom. In the main cell the lowest states' energies add r²SCAN's change from that k-point to a 2×2×2 mesh. Charged cells have Kumagai and Oba's correction (Phys. Rev. B 89, 195205), by our own code, with the static permittivity. Band edges are the perfect crystal's in the same functional, a hybrid's from a coarse mesh plus r²SCAN's change to a fine one, and they aren't shifted to the measured gap. As a check of the size, r²SCAN's lowest structures were relaxed again in the large cell. There is no spin–orbit coupling, dispersion term or vibrational energy. Each run's spin is collinear and fixed. Open shells with no net spin were tried only on dangling bonds in a covalent crystal, or where some moments had turned over by themselves. Holes on separate anions were mostly tried only with parallel spins, so their net spin is undecided.", "known_error": "Against 60 measured levels of pairs, most of them in Si and none a deep one in an oxide, this method's HSE06 missed by 0.09 eV on average and by at most 0.42, so close levels or spins may be in the wrong order, and 14 of the 60 came out metastable or at or beyond a band's edge. Against 18 measured binding energies HSE06 missed by 0.21 eV on average and by at most 0.74, nearly always binding too strongly. Other functionals' values weren't checked against measurements. Levels in wide-gap oxides and nitrides are probably less sure, since they move with the share of exact exchange. The large cell moved about 95% of r²SCAN's levels and bindings by 0.09 eV or less, though it tends to move a layered host's further. Searching 61 defects again, with three times the random moves, found a lower state in HSE06 for 5 of them, by 0.2 to 0.5 eV, and at 7 of 183 stable charges.", "definitions": "The two parts are nearest neighbours of their kinds of site, and an interstitial lies beside its partner or on an atom beside it. A binding energy is the separate parts' energy less the pair's, so it's positive where they attract. At a fixed charge the parts share it in the cheapest way that their counted states allow, which may leave a hole (h⁺) or an electron (e⁻) to the crystal. At a given Fermi level each has its own stable charge, and electrons come and go at that level. A neutral defect is the lowest of its neutral state and its charged ones with their carriers given to the crystal, at the band's edge or self-trapped. Each charge has the lowest sites, shape and spin that were found for it, so a level may join states on unlike sites. Levels are thermodynamic. Stable charges, structures and unlabelled values are HSE06's. A level at or just beyond an edge is of a localised state, and may lie inside the real gap, above all where HSE06's is too narrow. Another functional's values are for the same charges, from its own valence band, and may lie outside its own gap. They're left out where no such state was obtained in it, or its lowest isn't counted. A state isn't counted if a carrier has over 30% of its weight spread on the far half of the atoms, so shallow, hydrogen-like levels are missing, and such a donor or acceptor shows as charged across the gap. Nor is one in which the host breaks down at an extreme charge, by joining its anions with more holes than the parts bring or by further atoms leaving their sites, though most that have a milder charge's shape do count, as do most pairs with v_O at +2. Such states weren't searched in full. A state's energy is its cell's less the perfect cell's, with its electrons exchanged at the valence band's top and no reservoir for its atoms. Its nearest atoms are in Å from its middle. An atom's moment is the spin in its share of the cell, which can be a neighbour's dangling bond's. A small v is a vacancy.", "notes_with_values_in_HSE06_unless_they_name_another_method": [], "band_gap_eV": {"HSE06": 3.14, "r2SCAN": 2.6}, "binding_energies": {"at_fixed_charge": [{"reaction": "Ti_Si(0) + H_i(+1) → Ti_Si–H_i(+1)", "binding_eV": {"HSE06": 0.91, "r2SCAN": 0.91, "r2SCAN_in_the_large_cell": 0.92}}, {"reaction": "Ti_Si(0) + H_i(-1) → Ti_Si–H_i(-1)", "binding_eV": {"HSE06": 0.78, "r2SCAN": 0.74, "r2SCAN_in_the_large_cell": 0.74}}], "by_fermi_level_in_HSE06": [{"fermi_level": "the valence band's top", "reaction": "Ti_Si(0) + H_i(+1) → Ti_Si–H_i(+1)", "binding_eV": {"HSE06": 0.91}}, {"fermi_level": "mid-gap", "reaction": "Ti_Si(0) + H_i(+1) → Ti_Si–H_i(+1)", "binding_eV": {"HSE06": 0.91}}, {"fermi_level": "the conduction band's bottom", "reaction": "Ti_Si(-1) + H_i(-1) → Ti_Si–H_i(-1) + e⁻", "binding_eV": {"HSE06": 0.65}}], "between_neutral_defects_in_HSE06": {"binding_eV": {"HSE06": 1.13}, "with_their_carriers_in_the_crystal": []}}, "stable_charges_in_HSE06": [1, -1], "charge_transition_levels": [{"transition": "(+1/-1)", "above_valence_band_eV": {"HSE06": 1.83, "r2SCAN": 1.43, "r2SCAN_in_the_large_cell": 1.43}, "below_conduction_band_in_HSE06_eV": 1.31}], "levels_of_metastable_charges_between": [{"transition": "(+1/0)", "above_valence_band_eV": {"HSE06": 2.11, "r2SCAN": 1.85}, "below_conduction_band_in_HSE06_eV": 1.03}, {"transition": "(0/-1)", "above_valence_band_eV": {"HSE06": 1.56, "r2SCAN": 1.01}, "below_conduction_band_in_HSE06_eV": 1.58}], "parts_alone": {"Ti_Si": {"stable_charges_in_HSE06": [0, -1], "charge_transition_levels": [{"transition": "(0/-1)", "above_valence_band_eV": {"HSE06": 3.02, "r2SCAN": 2.75, "r2SCAN_in_the_large_cell": 2.72}, "below_conduction_band_in_HSE06_eV": 0.12}]}, "H_i": {"stable_charges_in_HSE06": [1, -1], "charge_transition_levels": [{"transition": "(+1/-1)", "above_valence_band_eV": {"HSE06": 1.77, "r2SCAN": 1.34, "r2SCAN_in_the_large_cell": 1.34}, "below_conduction_band_in_HSE06_eV": 1.37}], "levels_of_metastable_charges_between": [{"transition": "(+1/0)", "above_valence_band_eV": {"HSE06": 2.34, "r2SCAN": 1.88, "r2SCAN_in_the_large_cell": 1.88}, "below_conduction_band_in_HSE06_eV": 0.8}, {"transition": "(0/-1)", "above_valence_band_eV": {"HSE06": 1.2, "r2SCAN": 0.81, "r2SCAN_in_the_large_cell": 0.8}, "below_conduction_band_in_HSE06_eV": 1.94}]}}, "states": [{"method": "HSE06, with r²SCAN's change to the finer mesh in its energy", "charge": 1, "stable_for_fermi_levels_eV": [0.0, 1.83], "net_spin_μB": 0, "structure": "One Ti lies 0.88 Å from a 4-fold site of Si, with 1 H at 1.90 Å, 4 C at 1.95 to 2.14 Å and 3 Si at 2.56 to 2.57 Å. One H lies between the sites, with 1 C at 1.08 Å. Those two atoms are 1.90 Å apart.", "energy_eV": {"HSE06": -1877.873}, "of_which_Kumagai_Oba_correction_eV": 0.231, "nearest_atoms": ["Ti -0.08 0.06 -0.94", "H 0.08 -0.06 0.94", "C -0.06 0.04 2.01", "C -0.07 2.00 -0.74", "C -1.76 -0.93 -0.74", "C 1.60 -0.92 -0.74", "C -0.07 0.05 -3.08", "Si -0.07 -1.77 2.51", "Si 1.50 0.95 2.50", "Si -1.63 0.95 2.48", "Si -0.07 1.98 -2.63", "Si -1.74 -0.92 -2.63", "Si 1.59 -0.91 -2.63"], "next_state_found": {"method": "HSE06, with r²SCAN's change to the finer mesh in its energy", "higher_by_eV": {"HSE06": 0.16}, "net_spin_μB": 0, "structure": "One Ti lies on a 4-fold site of Si, with 4 C at 1.98 to 2.08 Å. One H lies between the sites, with 1 C at 1.09 Å. Those two atoms are 3.17 Å apart."}}, {"method": "HSE06, with r²SCAN's change to the finer mesh in its energy", "charge": 0, "stable_for_fermi_levels_eV": null, "net_spin_μB": 1, "structure": "One Ti lies 0.51 Å from a 4-fold site of Si, with 1 H at 1.78 Å and 5 C at 1.98 to 2.55 Å. One H lies between the sites, with 1 C at 1.12 Å. Those two atoms are 1.78 Å apart. Its largest moments, in μB, are 0.74 on Ti.", "energy_eV": {"HSE06": -1875.759}, "of_which_Kumagai_Oba_correction_eV": 0}, {"method": "HSE06, with r²SCAN's change to the finer mesh in its energy", "charge": -1, "stable_for_fermi_levels_eV": [1.83, 3.14], "net_spin_μB": 0, "structure": "One H lies between the sites, with 1 Ti at 1.73 Å and 3 Si at 1.86 to 1.88 Å. One Ti lies on a 4-fold site of Si, with 1 H at 1.73 Å and 4 C at 2.01 to 2.08 Å. Those two atoms are 1.73 Å apart.", "energy_eV": {"HSE06": -1874.204}, "of_which_Kumagai_Oba_correction_eV": 0.086, "nearest_atoms": ["H 0.70 0.40 0.32", "Ti -0.70 -0.40 -0.32", "Si 0.75 0.43 2.18", "Si 2.27 -0.43 -0.28", "Si 0.76 2.19 -0.28", "C 0.88 -1.44 -1.00", "C -0.81 1.49 -1.00", "C -0.82 -0.47 1.73", "C -2.42 -1.39 -0.95", "C 2.33 -0.47 1.62", "C 0.76 2.25 1.62", "C 2.33 1.34 -0.94"], "next_state_found": {"method": "HSE06, with r²SCAN's change to the finer mesh in its energy", "higher_by_eV": {"HSE06": 0.06}, "net_spin_μB": 0, "structure": "One Ti lies on a 4-fold site of Si, with 1 H at 1.73 Å and 4 C at 2.01 to 2.08 Å. One H lies between the sites, with 1 Ti at 1.73 Å and 3 Si at 1.88 Å. Those two atoms are 1.73 Å apart."}}, {"method": "HSE06, with r²SCAN's change to the finer mesh in its energy", "charge": -2, "stable_for_fermi_levels_eV": null, "net_spin_μB": 1, "structure": "One H lies between the sites, with 1 Ti at 1.75 Å and 3 Si at 1.81 to 1.88 Å. One Ti lies on a 4-fold site of Si, with 1 H at 1.75 Å and 4 C at 2.06 to 2.13 Å. Those two atoms are 1.75 Å apart. Its largest moments, in μB, are 0.79 on Ti.", "energy_eV": {"HSE06": -1870.696}, "of_which_Kumagai_Oba_correction_eV": 0.511}], "search": {"charges_tried": [-3, -2, -1, 0, 1, 2, 3], "r2SCAN_relaxations_in_the_small_cell": 399, "r2SCAN_relaxations_in_the_main_cell": 31, "HSE06_relaxations": 14}, "host_crystal": {"lattice": "relaxed in r²SCAN", "primitive_cell_Å": ["3.0775 0.0000 0.0000", "-1.5388 2.6652 0.0000", "0.0000 0.0000 10.0765"], "atoms_Å": ["Si 0.0000 0.0000 10.0762", "Si 0.0000 0.0000 5.0380", "Si 0.0000 1.7768 2.5194", "Si 1.5388 0.8884 7.5577", "C 0.0000 0.0000 1.8885", "C 0.0000 0.0000 6.9268", "C 0.0000 1.7768 4.4143", "C 1.5388 0.8884 9.4526"], "static_permittivity_in_r2SCAN_xx_yy_zz": [9.7, 9.7, 10.4], "supercells": {"small": {"atoms": 96, "nearest_image_Å": 10.7}, "main": {"atoms": 160, "nearest_image_Å": 12.3, "matrix": [[0, 4, 0], [2, -1, -1], [-5, -2, 0]], "k_point": [0.188, 0.145, 0.25]}, "large": {"atoms": 320, "nearest_image_Å": 15.9}}}, "run_times": ["search of many r²SCAN relaxations, four at a time, in the small cell, 10 runs (96 to 97 atoms): 652 to 1,350 s each on 16 vCPUs (AMD EPYC).", "r²SCAN relaxation, in the main cell, 32 runs: 28 to 211 s each on 8 vCPUs (AMD EPYC, Intel Xeon).", "HSE06 band edges, in the primitive cell (8 atoms): 8 s on 32 vCPUs (AMD EPYC).", "r²SCAN band edges, in the primitive cell, 2 runs (8 atoms): 6 to 10 s each on 32 vCPUs (AMD EPYC).", "HSE06 relaxation, in the main cell, 15 runs: 5 to 23 s each on one H100.", "r²SCAN single point, in the main cell on 2×2×2 k-points, 24 runs: 24 to 107 s each on 16 vCPUs (AMD EPYC, Intel Xeon).", "r²SCAN single point, in the main cell, 10 runs: 21 to 56 s each on 8 vCPUs (AMD EPYC, Intel Xeon).", "r²SCAN relaxation, in the large cell: 31 s on 32 vCPUs (AMD EPYC).", "r²SCAN relaxation, in the large cell, 2 runs: 5 to 6 s each on one H100."]}